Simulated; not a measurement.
{"material": "amorphous Ge₂₈As₂₆Sb₁₅Se₃₁", "family": "selector and phase-change alloys", "design": {"base": "Ge", "second": "As", "second_percent": 26, "third": "Se", "third_percent": 31, "fourth": "Sb", "fourth_percent": 15}, "nominal_atomic_percent": {"As": 26.0, "Ge": 28.0, "Sb": 15.0, "Se": 31.0}, "method": "A learned potential (a NEP) cooled 6 melts of about 100 atoms (starting temperature 1200 K) at 0.7 K/ps, under 0.3 GPa, and another, PET-MAD, annealed them. r²SCAN+rVV10 then relaxed each glass's atoms and volume at 0 K. The melts were cooled under a load, which was chosen to bring six trial glasses near their measured densities. So fast a quench leaves more disorder than a real glass has, and the composition may really crystallise or unmix. The cells were relaxed in r²SCAN+rVV10 at one k-point, without spin, first by VASP and then more tightly by our DFT code, which moved a cell's atoms by up to 0.14 Å. The density, the neighbours, the spectrum and HSE06's levels are our DFT code's, of the cells as it left them. The moduli, the formation energy and any dielectric constant are VASP's, of the cells as VASP had left them. A cell counts as relaxed if no force is over 0.15 eV/Å. A learned potential proposes how the ions follow a strain or a field, and directions in which it slides are pinned. That can leave one cell's modulus a fifth too high. The moduli are Voigt's averages, an upper bound. Neighbours are counted within 0.4 Å of the sum of their covalent radii but not across four-membered rings, and their means are over the atoms. The mean bond length averages each kind of bond's median. The formation energy is from the elements' crystals and molecules, whose runs had their own cutoff and k-meshes, with no correction. The electrons' responses are plain r²SCAN's. The spectrum is our DFT code's, of independent electrons on a 2×2×2 mesh, with the empty bands raised by HSE06's shift. Tauc's line is fitted where α is 100,000 to 400,000 per cm. The index is at 1550 nm, from that spectrum alone. The index leaves out the defects' absorption, below the Tauc gap or under 0.25 eV in r²SCAN. From that cut up to the foot of the range of Tauc's fit, or to 0.2 eV above the cut if that is higher, ε₂ is capped by a curve of Tauc's form, (1 − cut/E)², which is scaled to meet the spectrum there, so that ε₂ falls to zero with no step. That shape is a choice. The index's standard error holds the cut and the cap still. A nearly gapless cell's index can be a fifth from the others'. The gap between a cell's HSE06 levels is left out where its gap at Γ in r²SCAN+rVV10 is under 0.25 eV, as such a cell may have a lower state with spin. In plain r²SCAN the mean gap of the cells whose HSE06 gaps are given is 0.57 eV at Γ, but 0.32 eV on the spectrum's mesh, so a gap at Γ can overstate a cell's band gap.", "check_against_measurements": {"summary": "Against measurements on chalcogenide films and glasses, this method's mean error, and its root-mean-square error in a change, were: density 3% low and 4% (32 cases, and 1 with no value); Young's modulus 14% low and 20% (32 cases); index 7% high and 11% (18 cases); dielectric constant κ 4% high and 24% (8 cases, and 2 with no value); Tauc gap 22% low and 29% (27 cases). Over amorphous materials of all sorts, they were 1% high and 2% for 50 bond lengths, and 1% high and 13% for 53 coordination numbers. Between like materials the Tauc gap did no better than predicting no change. There were too few cases to judge dielectric constant κ. No formation energy or thermal conductivity was compared. The check didn't have the cap on the spectrum, or our DFT code's relaxation, spectra and levels, so the errors with those are untested.", "properties": {"density": {"bar": "met", "least_change_taken_as_resolved": "10%"}, "Young's modulus": {"bar": "missed, with an error in a change of 20%, against a bar of 13% and 44% for predicting no change", "least_change_taken_as_resolved": "22%"}, "refractive index": {"bar": "missed, with an error in a change of 11%, against a bar of 3.5% and 22% for predicting no change", "least_change_taken_as_resolved": "13%"}, "mean bond length": {"bar": "missed, with an error in a change of 2.7% among films, against a bar of 2% and 22% for predicting no change", "least_change_taken_as_resolved": "4%"}, "mean coordination number": {"bar": "missed, with an error in a change of 13% (15% among films), against a bar of 10% and 69% for predicting no change", "least_change_taken_as_resolved": "17%"}}, "failed": {"Tauc gap, between like materials": "an error in a change of 29%, against a bar of 9% and 24% for predicting no change"}}, "density_g_per_cm3": {"mean": 5.034, "standard_error": 0.027, "cells": 6}, "youngs_modulus_gpa": null, "refractive_index": {"mean": 3.999, "standard_error": 0.058, "cells": 6}, "static_dielectric_constant": {"mean": 20.152, "standard_error": 0.712, "cells": 2}, "tauc_gap_ev": {"mean": 0.701, "standard_error": 0.045, "cells": 6}, "mean_coordination": {"mean": 3.023, "standard_error": 0.019, "cells": 6}, "mean_bond_length_angstrom": {"mean": 2.523, "standard_error": 0.001, "cells": 6}, "formation_energy_ev_per_atom": {"mean": -0.03, "standard_error": 0.004, "cells": 6}, "reuss_lower_bound_on_youngs_modulus_gpa": null, "neighbours": {"As": {"As": {"number": 1.141, "median_distance_angstrom": 2.481}, "Ge": {"number": 1.346, "median_distance_angstrom": 2.487}, "Sb": {"number": 0.545, "median_distance_angstrom": 2.699}, "Se": {"number": 0.115, "median_distance_angstrom": 2.424}}, "Ge": {"As": {"number": 1.25, "median_distance_angstrom": 2.487}, "Ge": {"number": 0.512, "median_distance_angstrom": 2.511}, "Sb": {"number": 0.304, "median_distance_angstrom": 2.706}, "Se": {"number": 1.75, "median_distance_angstrom": 2.413}}, "Sb": {"As": {"number": 0.944, "median_distance_angstrom": 2.699}, "Ge": {"number": 0.567, "median_distance_angstrom": 2.706}, "Sb": {"number": 0.689, "median_distance_angstrom": 2.89}, "Se": {"number": 0.956, "median_distance_angstrom": 2.642}}, "Se": {"As": {"number": 0.097, "median_distance_angstrom": 2.424}, "Ge": {"number": 1.581, "median_distance_angstrom": 2.413}, "Sb": {"number": 0.462, "median_distance_angstrom": 2.642}}}, "spectrum": {"note": "Near and below the gap it includes the defect states that so fast a quench leaves. There one cell's transition can dominate, and so coarse a mesh can exaggerate it.", "photon_energy_ev": [0.2, 0.7, 1.2, 1.7, 2.2, 2.7, 3.2, 3.7], "epsilon_2": [0.0, 3.024, 4.983, 8.403, 10.964, 12.758, 13.458, 13.797]}, "each_cells_hse06_gap_between_levels_at_gamma_ev": [0.63, null, 0.811, 0.83, 0.827, 0.908], "hse06_shift_of_the_spectrum_ev": 0.298, "each_cells_refractive_index": [3.959, 4.156, 3.846, 3.935, 3.897, 4.189], "notes_on_the_results": {"why_null": "Values of youngs_modulus_gpa and reuss_lower_bound_on_youngs_modulus_gpa that aren't known to be sound are left out.", "remarks": ["Cell 1 gave no response to a field. As VASP had left it, its ε∞ was very uneven or far too large, as a level in the gap can make it, and is left out.", "Cell 2 gave no response to a field. As VASP had left it, its gap in r²SCAN is under 0.25 eV, which is too narrow for a finite field.", "HSE06's highest filled and lowest empty levels at Γ may be a defect's.", "HSE06's shift is how much further apart it puts the six levels on each side of the gap, on average, than r²SCAN does.", "Tauc's line is fitted to the cells' mean r²SCAN spectrum of independent electrons, raised by HSE06's shift, where α is 100,000 to 400,000 cm⁻¹.", "The cells that have a spectrum have a mean density of 5.034 g/cm³.", "These cells' mean spectrum absorbs at the index's wavelength (α is about 30,000 cm⁻¹, before any cap), so that figure is the real part.", "The index depends on the place and the shape of its cut. With a linear ramp from 0.2 eV below the cut to 0.2 eV above it, in place of the cap, it would be 4.044."]}, "run_times": ["melt and quench on a learned NEP in LAMMPS, and an anneal on PET-MAD-S 1.6, 6 runs (97 to 103 atoms): 1,137 to 1,611 s each on 4 vCPUs (AMD EPYC).", "r²SCAN+rVV10 relaxation in our DFT code, 6 runs (97 to 103 atoms): 91 to 171 s each on 8 vCPUs (AMD EPYC, Intel Xeon).", "r²SCAN optical spectrum and HSE06 levels in our DFT code, 6 runs (97 to 103 atoms): 115 to 263 s each on 16 vCPUs (AMD EPYC, Intel Xeon)."]}